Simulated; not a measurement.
{"material": "amorphous SiO₂/largely crystalline HfO₂ with an oxide layer of 75% Zr and 25% Nd", "family": "dipole layers between amorphous silica and largely crystalline hafnia", "design": {"dopant": "Zr", "codopant": "Nd", "share": 25}, "added_cations_1e14_per_cm2": {"Nd": 1.81, "Zr": 5.44}, "method": "Learned potentials made this structure. NEP89 quenched the two films, and PET-MAD relaxed them, and then, with every mass set to 25 u, melted the middle of the stack at 5000 K, held it at 3200 K for 4.5 ps, cooled it to 1400 K in 9 ps and then to 100 K, and relaxed it. r²SCAN in our DFT code at 500 eV (PAW, Γ point, dipole correction) then relaxed it for up to 12 steps, towards 0.12 eV/Å. Atoms tagged 0 stayed where the potentials put them, and those tagged 2 moved as one body. The undoped stacks' and crystalline oxides' values were calculated beforehand in our DFT code, with the same PAW files. A threshold shift is the vacuum step of a blank, which is the same stack with a layer of HfO₂, less this stack's. The learned potential is poor for open 4f shells, so it melted La in place of Nd, and only the DFT relaxation tells the two apart. There Nd is trivalent, with its 4f electrons held in the core, so their levels are left out of the gap.", "check_against_measurements": "This method missed its check: for six elements, differences between mean shifts were 0.32 V off, where 0.25 was allowed and predicting no change gives 0.44. That supports a large change's direction, and not its size. The other quantities are unchecked. No measured shift was compared for Nd. No measured shift was compared for Zr.", "limits": "There is no silicon channel, gate metal or fixed charge, and the layer was put at the interface by hand. The potentials have no explicit long-range electrostatics. PET-MAD's energies favour large dipoles more than r²SCAN's do, so it probably exaggerates differences between layers. The slab's free faces can set its gap. The melt's height is fixed by an assumed volume for each oxide, which the added thickness mostly repeats.", "note": "This is one small glass. Its step scatters from glass to glass by 0.6 to 1.2 V, depending on the layer, so only the mean of many is a prediction. A state's shares are as our DFT code divides it among the atoms, and another division would give other shares.", "caution": "Some of these results are doubtful; see the notes after them.", "zero_of_the_shifts": "The blank only adds HfO₂ to HfO₂, which should shift nothing, yet its vacuum step lies 0.26 ± 0.05 V from that of the stack with no layer, for an unknown cause. So the zero of these shifts is unsure by about that much, and those from the blank were mostly more negative than the measured ones. This layer's mean shift is negative from the blank and positive from the stack with no layer, so the calculation doesn't show which way it moves a threshold.", "threshold_shift_of_all_cells_V": {"mean": -0.208, "standard_error": 0.073, "cells": 128, "mean_from_the_stack_with_no_layer": 0.056}, "r2SCAN": {"vacuum_step_hafnia_less_silica_eV": -2.219, "slab_gap_eV": 3.769, "highest_filled_state_shares": {"O": 0.96, "Si": 0.04, "Hf": 0.0, "Zr": 0.01, "Nd": 0.0}, "lowest_empty_state_shares": {"O": 0.41, "Si": 0.0, "Hf": 0.5, "Zr": 0.08, "Nd": 0.01}, "threshold_shift_V": 1.485, "largest_force_left_eV_per_angstrom": 0.264, "dopants": {"Nd": {"effective_coordination_number": 5.6, "oxygen_bond_angstrom": 2.441, "share_of_its_oxygens_on_Si": 0.17, "share_of_its_oxygens_on_Hf": 0.67}, "Zr": {"effective_coordination_number": 4.65, "oxygen_bond_angstrom": 2.057, "share_of_its_oxygens_on_Si": 0.33, "share_of_its_oxygens_on_Hf": 0.5}}, "Si_O_Si_bridges": 43, "oxygens_on_one_Si": 10, "O_O_bonds": 0}, "structure_from_the_learned_potentials": {"cell_angstrom": [10.5, 10.5, 30.0], "elements": "O O Si O O O O O O O Si O O O Si Si O O Si Si O O Si Si O O Si O Si Si O Si Si Si Si Si O Si Si O Si O Si O O O O O Si O O O O O O Si O O O O O O O Si O O Si O O O O O O Hf Hf Hf O O O Hf O O O O O Hf O O O Hf Hf Hf O O O Hf O O O O O Hf O O O O O O O Hf O O O O Hf O Hf O O Hf Hf O O O Hf O O O O O Hf O Hf Hf Hf Hf O Hf O O O Hf O Hf O O Zr O O O O Zr O O O Nd Zr O O Zr Zr O O O Zr Nd O", "tags": "10100010110100101111011010000011100011111111101011110000100000100001011122112221211122111112122221211212212122121111121221112222222111121112222111111111111111111111111", "positions_angstrom": [[8.503, 8.806, 10.356], [10.096, 2.97, 6.413], [1.204, 9.71, 11.538], [10.276, 7.886, 8.537], [8.275, 9.634, 7.893], [0.673, 5.413, 7.655], [7.872, 4.034, 10.82], [6.567, 9.819, 5.748], [1.148, 6.324, 10.132], [2.719, 9.398, 15.087], [7.968, 6.648, 6.762], [5.141, 4.129, 10.968], [10.433, 0.871, 7.958], [6.603, 4.826, 8.754], [6.513, 7.311, 12.283], [10.237, 1.318, 6.403], [4.232, 4.539, 13.646], [0.07, 8.607, 12.006], [9.722, 1.197, 12.195], [1.39, 4.905, 10.888], [8.426, 7.992, 5.906], [9.493, 2.274, 16.221], [5.79, 5.009, 14.149], [3.906, 7.888, 8.312], [3.54, 6.837, 12.136], [9.047, 0.356, 5.779], [1.273, 0.52, 8.789], [5.052, 3.951, 6.933], [8.095, 9.594, 6.28], [8.754, 8.41, 8.845], [2.494, 4.166, 9.99], [3.924, 8.275, 11.464], [3.166, 2.693, 10.066], [2.573, 0.771, 6.249], [4.541, 2.48, 7.384], [5.128, 10.182, 6.414], [2.723, 9.287, 11.914], [4.018, 10.33, 15.474], [8.961, 8.905, 11.897], [7.963, 7.931, 12.713], [6.455, 4.771, 10.404], [5.429, 8.527, 12.042], [3.084, 5.733, 13.196], [3.297, 2.166, 11.612], [1.972, 4.853, 12.442], [2.347, 10.496, 7.685], [5.992, 6.541, 13.645], [4.578, 6.407, 8.164], [9.282, 3.446, 10.375], [10.48, 4.193, 11.165], [6.628, 6.328, 11.03], [9.403, 1.866, 10.757], [7.896, 7.128, 8.331], [5.435, 1.147, 7.095], [3.135, 2.264, 6.588], [9.962, 4.317, 7.376], [8.738, 10.418, 12.409], [4.354, 2.448, 8.99], [2.32, 7.533, 8.074], [6.473, 6.124, 6.405], [8.878, 5.3, 6.652], [1.109, 0.936, 5.568], [4.037, 8.354, 9.86], [0.96, 6.769, 8.549], [9.624, 3.639, 8.822], [4.681, 8.892, 7.299], [5.628, 5.337, 7.556], [1.896, 1.8, 9.511], [3.78, 10.468, 5.49], [1.847, 2.521, 14.829], [0.791, 4.434, 16.808], [1.036, 9.895, 9.933], [5.801, 5.733, 22.5], [7.056, 2.231, 24.081], [0.807, 2.13, 20.391], [6.128, 2.149, 20.363], [8.524, 5.735, 22.686], [5.802, 2.232, 22.499], [5.764, 0.482, 24.456], [3.439, 7.499, 19.21], [5.762, 7.488, 24.456], [4.798, 2.338, 18.77], [5.781, 5.212, 15.771], [2.281, 5.729, 18.812], [0.509, 3.984, 24.448], [9.64, 7.483, 22.974], [1.867, 3.947, 20.547], [10.063, 2.327, 18.798], [7.226, 0.487, 20.366], [3.49, 0.487, 18.978], [8.753, 7.672, 19.029], [7.058, 9.23, 24.081], [7.312, 9.084, 18.556], [3.276, 2.234, 22.696], [5.804, 9.228, 22.498], [9.638, 3.983, 22.973], [0.51, 0.483, 24.448], [7.314, 2.414, 18.609], [8.526, 9.232, 22.688], [7.177, 4.092, 20.455], [7.22, 7.33, 20.347], [4.388, 7.486, 22.986], [3.694, 4.165, 17.092], [8.205, 7.481, 24.504], [2.95, 3.983, 24.508], [4.679, 7.45, 20.869], [5.762, 3.986, 24.456], [3.467, 0.4, 16.936], [8.203, 3.983, 24.5], [1.801, 9.232, 24.081], [9.903, 4.017, 20.857], [0.508, 7.483, 24.448], [5.007, 5.873, 18.754], [10.043, 0.475, 20.852], [9.636, 5.76, 16.605], [0.579, 0.222, 16.802], [3.346, 3.91, 19.13], [0.552, 5.727, 22.492], [4.709, 0.54, 20.734], [1.802, 5.731, 24.08], [7.057, 5.733, 24.081], [1.921, 7.49, 20.582], [2.045, 0.481, 20.461], [6.715, 2.458, 15.908], [9.639, 0.484, 22.975], [3.274, 9.236, 22.695], [2.95, 0.484, 24.51], [3.274, 5.735, 22.694], [0.549, 2.231, 22.494], [8.205, 0.482, 24.503], [4.39, 0.484, 22.987], [2.207, 9.206, 18.721], [2.417, 5.705, 16.564], [0.773, 9.3, 20.396], [6.161, 9.284, 20.31], [4.39, 3.986, 22.984], [4.609, 4.026, 20.799], [5.976, 5.739, 20.483], [3.402, 7.447, 17.113], [0.551, 9.228, 22.493], [8.522, 2.232, 22.687], [1.803, 2.233, 24.08], [2.948, 7.483, 24.509], [0.778, 5.744, 20.393], [2.624, 6.184, 14.652], [9.106, 4.967, 14.938], [8.733, 3.846, 19.148], [0.764, 0.613, 12.257], [8.397, 7.293, 17.04], [9.811, 5.758, 18.854], [2.175, 2.235, 18.618], [1.656, 9.03, 16.699], [4.72, 9.194, 18.9], [4.22, 1.035, 14.388], [0.731, 7.152, 16.552], [8.69, 0.527, 17.981], [6.019, 3.621, 17.181], [7.848, 4.693, 17.504], [9.92, 7.494, 20.822], [8.358, 3.16, 14.692], [0.937, 2.272, 16.582], [6.78, 3.9, 13.637], [10.048, 9.149, 18.781], [9.438, 2.242, 13.361], [3.317, 2.518, 13.515], [5.975, 7.628, 16.67], [5.363, 9.461, 15.681]]}, "structure_after_r2SCAN": {"cell_angstrom": [10.5, 10.5, 30.0], "elements": "O O Si O O O O O O O Si O O O Si Si O O Si Si O O Si Si O O Si O Si Si O Si Si Si Si Si O Si Si O Si O Si O O O O O Si O O O O O O Si O O O O O O O Si O O Si O O O O O O Hf Hf Hf O O O Hf O O O O O Hf O O O Hf Hf Hf O O O Hf O O O O O Hf O O O O O O O Hf O O O O Hf O Hf O O Hf Hf O O O Hf O O O O O Hf O Hf Hf Hf Hf O Hf O O O Hf O Hf O O Zr O O O O Zr O O O Nd Zr O O Zr Zr O O O Zr Nd O", "tags": "10100010110100101111011010000011100011111111101011110000100000100001011122112221211122111112122221211212212122121111121221112222222111121112222111111111111111111111111", "positions_angstrom": [[8.637, 8.925, 10.334], [10.096, 2.97, 6.413], [1.344, 9.854, 11.564], [10.276, 7.886, 8.537], [8.275, 9.634, 7.893], [0.673, 5.413, 7.655], [8.053, 4.228, 10.826], [6.567, 9.819, 5.748], [1.202, 6.361, 10.13], [3.46, 10.116, 14.828], [7.968, 6.648, 6.762], [5.442, 3.983, 11.296], [10.433, 0.871, 7.958], [6.603, 4.826, 8.754], [6.64, 7.588, 12.131], [10.237, 1.318, 6.403], [4.645, 5.107, 13.662], [0.245, 8.72, 12.046], [9.816, 1.312, 12.209], [1.565, 4.986, 10.894], [8.426, 7.992, 5.906], [10.256, 2.988, 15.904], [6.176, 5.651, 14.146], [3.906, 7.888, 8.312], [3.807, 7.08, 11.953], [9.047, 0.356, 5.779], [1.273, 0.52, 8.789], [5.052, 3.951, 6.933], [8.095, 9.594, 6.28], [8.754, 8.41, 8.845], [2.625, 4.215, 9.959], [4.095, 8.553, 11.356], [3.104, 2.669, 9.977], [2.573, 0.771, 6.249], [4.541, 2.48, 7.384], [5.128, 10.182, 6.414], [2.89, 9.508, 11.895], [4.787, 11.036, 15.193], [9.148, 9.02, 11.861], [8.161, 7.979, 12.577], [6.566, 4.809, 10.468], [5.655, 8.843, 11.748], [3.368, 6.075, 13.103], [3.373, 2.152, 11.482], [2.337, 5.066, 12.361], [2.347, 10.496, 7.685], [6.097, 7.171, 13.622], [4.578, 6.407, 8.164], [9.424, 3.528, 10.397], [10.681, 4.212, 11.187], [6.569, 6.395, 11.038], [9.466, 1.95, 10.767], [7.896, 7.128, 8.331], [5.435, 1.147, 7.095], [3.135, 2.264, 6.588], [9.962, 4.317, 7.376], [8.872, 10.505, 12.433], [4.354, 2.448, 8.99], [2.32, 7.533, 8.074], [6.473, 6.124, 6.405], [8.878, 5.3, 6.652], [1.109, 0.936, 5.568], [4.042, 8.538, 9.765], [0.96, 6.769, 8.549], [9.624, 3.639, 8.822], [4.681, 8.892, 7.299], [5.628, 5.337, 7.556], [1.804, 1.884, 9.437], [3.78, 10.468, 5.49], [2.753, 3.139, 14.517], [1.449, 5.126, 16.595], [1.112, 9.936, 9.96], [6.538, 6.524, 22.237], [7.793, 3.022, 23.819], [1.526, 2.852, 20.129], [6.879, 2.877, 20.125], [9.261, 6.526, 22.424], [6.539, 3.022, 22.236], [6.501, 1.273, 24.193], [4.145, 8.281, 18.951], [6.499, 8.278, 24.193], [5.535, 3.104, 18.533], [6.377, 5.904, 15.734], [2.992, 6.482, 18.611], [1.246, 4.774, 24.185], [10.377, 8.274, 22.712], [2.539, 4.689, 20.3], [10.768, 3.032, 18.565], [7.945, 1.235, 20.258], [4.208, 1.223, 18.684], [9.456, 8.473, 18.719], [7.795, 10.02, 23.819], [8.062, 9.931, 18.275], [4.013, 3.025, 22.433], [6.541, 10.019, 22.235], [10.376, 4.774, 22.711], [1.247, 1.273, 24.186], [8.077, 3.074, 18.39], [9.263, 10.023, 22.425], [7.856, 4.887, 20.094], [7.946, 8.135, 20.071], [5.125, 8.277, 22.723], [4.337, 4.912, 16.918], [8.942, 8.272, 24.242], [3.688, 4.774, 24.245], [5.384, 8.24, 20.622], [6.5, 4.776, 24.194], [4.233, 1.166, 16.641], [8.94, 4.774, 24.237], [2.538, 10.023, 23.818], [10.591, 4.8, 20.601], [1.246, 8.274, 24.186], [5.789, 6.829, 18.461], [10.773, 1.237, 20.618], [10.297, 6.44, 16.292], [1.309, 0.96, 16.504], [4.01, 4.618, 18.906], [1.289, 6.518, 22.229], [5.423, 1.315, 20.452], [2.539, 6.522, 23.817], [7.794, 6.524, 23.818], [2.63, 8.272, 20.324], [2.772, 1.218, 20.198], [7.379, 3.08, 15.744], [10.376, 1.275, 22.713], [4.011, 10.026, 22.433], [3.687, 1.275, 24.248], [4.011, 6.526, 22.431], [1.286, 3.022, 22.231], [8.942, 1.273, 24.24], [5.127, 1.275, 22.724], [2.915, 9.973, 18.438], [3.039, 6.418, 16.39], [1.48, 10.06, 20.118], [6.898, 10.057, 20.038], [5.127, 4.776, 22.722], [5.304, 4.87, 20.525], [6.685, 6.549, 20.207], [4.052, 8.178, 16.838], [1.288, 10.019, 22.231], [9.259, 3.023, 22.424], [2.54, 3.024, 23.817], [3.685, 8.274, 24.246], [1.465, 6.519, 20.123], [2.859, 6.728, 14.448], [9.841, 5.609, 14.62], [9.478, 4.569, 18.878], [0.858, 0.745, 12.256], [8.982, 7.928, 16.804], [10.486, 6.511, 18.598], [2.896, 2.947, 18.364], [2.363, 9.74, 16.406], [5.446, 9.944, 18.621], [5.07, 1.667, 14.052], [1.37, 7.892, 16.382], [9.529, 1.316, 17.558], [6.738, 4.26, 17.025], [8.65, 5.265, 17.13], [10.632, 8.283, 20.537], [8.937, 3.828, 14.509], [1.766, 2.99, 16.171], [7.27, 4.667, 13.586], [10.76, 9.95, 18.486], [9.531, 2.428, 13.307], [4.228, 3.054, 12.97], [6.608, 8.314, 16.503], [6.094, 10.137, 15.448]]}, "notes_on_the_results": {"known_limit": "Where our DFT code holds a lanthanide's 4f shell in the core, it uses pslibrary's PAW files with an added f projector. That projector was set by agreement with VASP, so a repeat in VASP isn't wholly independent. "}, "run_times": ["melt and quench of 2 cells with the learned potential PET-MAD, 64 runs (167 atoms): 2,151 to 5,577 s each on 4 vCPUs (AMD EPYC, Intel Xeon).", "r²SCAN relaxation in our DFT code, 128 runs (167 atoms): 138 to 775 s each on 16 vCPUs (AMD EPYC, Intel Xeon).", "HSE06 single point in our DFT code, 4 runs (167 atoms): 468 to 963 s each on 16 vCPUs (AMD EPYC, Intel Xeon)."]}